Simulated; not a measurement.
{"formula": "Sc3ZrAl8", "space_group": "P3m1", "property": "Bader charges", "method": {"name": "r²SCAN, with Bader's analysis of the density", "program": "our DFT code", "known_error": "In our tests on over 100 crystals, our DFT code's and VASP's mean charges of an element differed by 0.01 e in the median, and by about 0.3 e at most, in perchlorates, where our DFT code's match a calculation with all the electrons."}, "notes": ["Sites are numbered by element in the order of the structure's list, and are given only where an element's atoms differ by 0.05 e or more.", "A Bader charge is not an oxidation state: in a salt it's usually smaller, and in an alloy it also counts how the atoms share the space.", "Our own script averages the atoms' charges, and gives any maximum of the density on a bond between two like atoms of a non-metal or metalloid to those atoms.", "Electrons between the atoms, as in an electride, count as an atom's unless the density has a maximum there."], "structure": {"cell": {"a": 5.313, "c": 8.761}, "sites": [["Sc", "1a", 0, 0, 0], ["Sc", "1a", 0, 0, 0.3667], ["Sc", "1b", "1/3", "2/3", 0.5017], ["Zr", "1b", "1/3", "2/3", 0.8668], ["Al", "1c", "2/3", "1/3", 0.4336], ["Al", "1c", "2/3", "1/3", 0.9341], ["Al", "3d", 0.4958, 0.5042, 0.1818], ["Al", "3d", 0.8372, 0.1628, 0.6857]], "relaxed_in": "r²SCAN", "starting_structure": "a calculated one from the Alexandria database"}, "values": {"mean_charges_e": {"Sc": 1.37, "Zr": 0.96, "Al": -0.63}, "charges_of_unlike_sites_e": {"Al1": -0.57, "Al2": -0.4, "Al3": -0.71, "Al4": -0.65}, "mean_basin_volumes_Å3": {"Sc": 12.6, "Zr": 18.2, "Al": 19.8}}, "ground_state": {"method": "r²SCAN", "program": "our DFT code", "energy_above_hull_meV_per_atom": 10, "magnetic_order": "none"}, "notes_on_the_results": {"notes": ["The remaining notes are on the crystal's structure and ground state.", "The crystal lies 10 meV per atom above another structure of this formula, one from Alexandria in space group R3m."]}, "run_times": {"this_property": ["Our DFT code, r²SCAN single point with Bader charges (12 atoms, 450 k-points): 36 s on 4 vCPUs (AMD EPYC)."]}}